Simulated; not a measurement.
{"title": "A matched pair for the selective deposition of HfO₂: Hf(NMe₂)₄, with BuPO₃H₂ as the inhibitor, on W(110) and on Ta₂O₅", "precursor": "Hf(NMe₂)₄ [tetrakis(dimethylamido)hafnium]", "inhibitor": "BuPO₃H₂ [butylphosphonic acid]", "co-reactant": "H₂O [water]", "series": ["Selective deposition: Hf(NMe₂)₄ [tetrakis(dimethylamido)hafnium], after each inhibitor, on two surfaces. The first is bare W(110), and the second is amorphous Ta₂O₅ with 4.7 OH per nm²", "Selective deposition: Hf(NMe₂)₄ [tetrakis(dimethylamido)hafnium], after BuPO₃H₂ [butylphosphonic acid], on two surfaces. The first is bare W(110), and the second is each member in turn"], "method": "Plane-wave PAW DFT, on periodic slabs. Learned potentials quenched any glass and proposed the poses and paths, and r²SCAN+rVV10 refined the lowest, so it gives the structures, bond lengths and charges. The other functionals' energies are single points on those structures, with hybrids only where the slab has a gap. A lower pose or path may exist, and only a few sorts of first reaction were searched. On a layer those were up to three sorts at what is left of the surface, and one attack on the inhibitor.", "known_errors": "Such calculations failed our test of whether they predict a measured selectivity. A kinetic rule, which we fixed beforehand, turned their energies into a call of growth on one surface, on the other, or with no selectivity. It was right for 22 of 50 published cases (44%), where always saying “no selectivity” is right for 25. Of the 25 selective cases it got 6 and had 3 backwards, and it called 9 of the other 25 selective. Where all the functionals agreed it was right for 19 of 38. On 24 further cases it got 11, as does that same guess. This tests the slabs, the energies and that rule together, and says nothing of any one energy's accuracy. The simpler comparisons of rates that are given here weren't tested themselves, and neither they nor the methods' agreement should be read as a forecast of whether or where a film grows. Each surface is one small, ideal patch, which is taken to stay as it is. A rate is that of the most reactive site that was found, however scarce, so a face with few such sites can seem as reactive as one with many. Steps, grain boundaries, dirt, later reactions, the precursor's decomposition in the gas and the growth of nuclei are left out, so a ratio of first steps' rates isn't a film's selectivity. This method's transition states missed our check against measurements: r²SCAN+rVV10 put 18 of 19, mostly of small molecules on silicon and metals, lower against the gas than experiments do, and was off by 0.38 eV on average (76% of their mean size, or 3.7 decades in a rate at 250 °C), and rev-vdW-DF2 by 0.30 eV (59%). A second check judged r²SCAN+rVV10's mean errors by pass marks that we fixed beforehand. Its measurements are mostly of small molecules, and its desorptions mostly of weakly bound ones, near 200 K. The 55 free-energy barriers to desorption from metals were 22% off, mostly too high, which passes, but is no better than guessing one value for all (rev-vdW-DF2 was 30% off, mostly too low, and misses). Without Au and Ag r²SCAN+rVV10's error is 32%, which would miss. The 31 on bare oxides and graphite were 18% off, which passes (rev-vdW-DF2 was 29% off, and misses). The 20 prefactors of desorption were 1.5 decades off, mostly too high, which only just passes, but is no better than guessing one value for all. The 16 free-energy barriers to a first reaction on metals were 26% off, mostly too low, which misses (rev-vdW-DF2 was 26% off, mostly too low, and misses). The 14 free-energy barriers to a layer's decomposition on metals were 51% off, mostly too high, which misses, and is no better than guessing one value for all (rev-vdW-DF2 was 50% off, and misses). The worst was four times too high, in a perfect layer that left its fragments no free site, and 3 more layers gave no value. The 10 chances that a precursor reacts at a collision were 4.2 decades off, too high in 8, which misses, and is no better than guessing one value for all (rev-vdW-DF2 was 4.0 decades off, too high in 8, and misses). About half of those references are our estimates from the dose that saturates a face, whereas the calculation is for its best site. The 12 chances that H₂ or CH₄ reacts at a collision with a metal were 1.6 decades off, too high in 12, which passes (rev-vdW-DF2 was 1.0 decades off, too high in 10, and passes). The 43 full layers' densities were 27% off, which misses. On metals the outcome was right for 42 of 43 molecules that react on heating, and 18 of 27 that leave whole, which misses. Another 5 of its slowest cases hadn't ended. No rate was checked for a precursor of Mo, Ru or Hf, on a native oxide, or for any precursor on a layer. The Ta₂O₅ slab isn't in its lowest form. The values here count from the slab as it was prepared, unless they say otherwise.", "definitions": "Energies are electronic ones, in eV, with no zero-point term. A binding energy, a top and a reaction energy count from the surface and the molecule apart, and are negative where they lie lower. A reaction's top is its highest saddle, or what stands in for one, and its products may lie higher still. Its barrier is that top above the whole molecule's bound state, as it's given. No barrier was searched between that state and the gas or a path's start, so the desorption barrier is taken as the binding's size. A reaction's values are those of the site where its path was followed, and its product may lie lower at another. A table of the fastest reaction's rates takes each method's own fastest at each temperature. But on a layer each reaction's way in from the gas was followed too, and gives the top where it's the harder step. A layer's loss counts from the intact layer, with any co-reactant apart. It's that of one of the better-held molecules, so a weaker one may go sooner, and the last ones later. A method that has no value for it is given r²SCAN+rVV10's in the fates. Those and the uptakes are a freshly dosed layer's, before any co-reactant. A star marks what is bound to the surface, and ·H a molecule or ligand that has taken up a hydrogen.", "rates": {"about": "Rates are by transition-state theory, from each named method's energies on r²SCAN+rVV10's structures, with a value for each temperature. The spread is the range of the methods' logarithms. rev-vdW-DF2 and optB88-vdW are close kin, so their agreement shows little. Gases are ideal, with their translation, rigid rotation, symmetry number and spin. Calculated vibrations are r²SCAN+rVV10's harmonic ones, of the whole molecule and of the surface's light atoms that it engages. A small imaginary one counts as real, and any under 50 cm⁻¹ is raised to that. Estimated vibrations come from a rule of ours, which turns a gas's rigid motions into soft vibrations and is fitted to calculated ones, so their prefactors are only typical ones. On 919 calculated states, most of them outside that fit, it misses the free energy's thermal part by 12% on average (about 13-fold in a rate at 280 °C), and by far more with bulky ligands, so it's shifted to match a like calculated state where there is one. For a bulky precursor that is bonded or reacting on an insulator's layer, that shift instead comes from fits of ours to how tightly its structure is held, made on about 4,000 calculated states. With each face left out in turn, they miss those states' thermal part by 5% on average (about threefold in a rate at 250 °C). They're less sure in the most crowded states, and at a top that is no saddle. On a conductor's layer the same fits are used, and are less sure, since they were made on insulators. They're corrected there by half of their mean miss on the clean face, for that precursor or else for others. Every site is taken to cover 0.2 nm², to match the calculated one, to ignore its neighbours and to trap each molecule that strikes it while it's empty. Desorption follows from that by detailed balance. “At once” marks a constant over kT/h, about 10¹³ s⁻¹, where this theory fails and no spread is given. A reaction's rate is how fast an unreacted site is converted for good, if that were its only reaction. A product can fall back until its by-product leaves, or until a further step uses it up, which is assumed to take a second. Only the time that a site spends unreacted is counted, so a rate can exceed that step's. A reaction with no barrier, whose product lies below the bound molecule, is taken straight from the gas, with no wait as that molecule, so its rate is an upper limit. A layer's group that leaves as a molecule counts as lost only once it's in the gas. An H atom that splits off an arriving molecule on a metal is assumed not to return. The rate includes the wait for a molecule, so it can't exceed the collisions, and methods that all reach that limit may still differ on the barrier. Tunnelling, other conformers and a weakly bound molecule's free gliding are left out, so the spread isn't the whole error. These are single steps on an ideal face, and not rates of growth.", "celsius": [150, 250, 350], "pressures_Pa": {"precursor": 10, "inhibitor": 100, "co-reactant": 100}}, "surfaces": {"W(110)": {"is": "bare W(110)", "work_function_eV": {"r²SCAN+rVV10": 4.99}}, "Ta₂O₅": {"is": "amorphous Ta₂O₅ with 4.7 OH per nm²", "note": "This is one patch of 1.3 nm² of one glass, whose sites differ from each other and from other patches'.", "slab's_band_edges_from_the_vacuum_eV": {"r²SCAN+rVV10": {"highest_filled": -6.63, "lowest_empty": -2.87}, "HSE06-D3(BJ)": {"highest_filled": -7.41, "lowest_empty": -2.54}}}}, "precursor_on_the_clean_surfaces": {"W(110)": {"cell": "1.13 nm², 64 atoms before the gas, 3×3 k-points and 510 eV", "whole_molecule": {"held_by": "3 bonds between its Hf and the face's W and 3 bonds between its N and the face's W", "shortest_distances_Å": {"its Hf to the face's W": 2.97, "its N to the face's W": 2.3}, "its_most_stretched_bond": "Hf–N, by 7%", "bader_charge_of_the_bound_molecule_e": -0.37, "binding_energy_eV": {"r²SCAN+rVV10": -4.02, "rev-vdW-DF2": -3.41, "optB88-vdW": -3.36, "spread": "0.66 eV (16%)"}, "vibrations": "calculated", "desorption": {"log10_prefactor_per_second_at_250_C": 23.8, "log10_rate_constant_per_second": {"r²SCAN+rVV10": [-23.7, -14.6, -8.5], "rev-vdW-DF2": [-16.6, -8.8, -3.6], "optB88-vdW": [-15.9, -8.3, -3.2], "spread": [7.8, 6.3, 5.3]}}}, "fastest_reaction_by_r²SCAN+rVV10_at_250_C": {"equation": "Hf(NMe₂)₄ → C₈H₂₃HfN₄* + H*, by C–H scission", "sort": "scission of one of its C–H bonds", "lengths_at_its_top_Å": {"C–H, parting": 1.48}, "bader_charge_of_the_gas's_atoms_at_its_end_e": -1.24, "vibrations": "calculated", "log10_prefactor_per_second_at_250_C": 13.2}, "other_reactions": [{"equation": "Hf(NMe₂)₄ → Hf(NMe₂)₃* + NMe₂*", "doubts": ["Some of these results are doubtful; see the notes after them."], "notes_on_the_results": {"doubts": ["At 250 °C its product mostly falls back.", "One of its bonds parts where no saddle was located, so its saddle is that of another stage."]}}]}, "Ta₂O₅": {"cell": "1.27 nm², 102 atoms before the gas, 1×1 k-points and 540 eV", "whole_molecule": {"held_by": "1 bond between its N and the face's Ta, 1 bond between its Hf and the face's O and 1 hydrogen bond between its N and the face's H", "shortest_distances_Å": {"its N to the face's Ta": 2.14, "its Hf to the face's O": 2.17, "its N to the face's H": 1.75}, "its_most_stretched_bond": "Hf–N, by 15%", "bader_charge_of_the_bound_molecule_e": 0.25, "binding_energy_eV": {"r²SCAN+rVV10": -2.21, "rev-vdW-DF2": -1.83, "optB88-vdW": -2.18, "HSE06-D3(BJ)": -2.17, "ωB97M-V": -2.3, "spread": "0.47 eV (21%)"}, "vibrations": "calculated", "desorption": {"log10_prefactor_per_second_at_250_C": 22.9, "log10_rate_constant_per_second": {"r²SCAN+rVV10": [-1.7, 3.0, 6.2], "rev-vdW-DF2": [2.8, 6.7, 9.2], "optB88-vdW": [-1.3, 3.3, 6.5], "HSE06-D3(BJ)": [-1.3, 3.3, 6.5], "ωB97M-V": [-2.8, 2.1, 5.4], "spread": [5.6, 4.6, 3.8]}}}, "fastest_reaction_by_r²SCAN+rVV10_at_250_C": {"equation": "O–H* + Hf(NMe₂)₄ → O–Hf(NMe₂)₃* + HNMe₂", "doubts": ["Some of these results are doubtful; see the notes after them."], "sort": "exchange of its NMe₂ with the face's O–H", "desorption_barrier_of_the_by_product_eV": {"r²SCAN+rVV10": 0.85, "rev-vdW-DF2": 0.75, "optB88-vdW": 0.87, "HSE06-D3(BJ)": 0.8, "ωB97M-V": 0.88, "spread": "0.13 eV (15%)"}, "vibrations": "calculated and estimated", "notes_on_the_results": {"doubts": ["No barrier was found on the path to its product, so its rate is an upper limit."]}}, "other_reactions": [{"equation": "Hf(NMe₂)₄ → HfC₈H₂₄N₄(H₂)*, with what it took from the face in brackets", "notes_on_the_results": {"doubts": ["No barrier was found."]}}, {"equation": "Hf(NMe₂)₄ → Hf(NMe₂)₃* + NMe₂*", "doubts": ["Some of these results are doubtful; see the notes after them."], "notes_on_the_results": {"doubts": ["At 250 °C its product mostly falls back.", "On its path the molecule comes near its periodic image, so the values include that contact.", "Its reaction energy is that of a lower form of the product, to which no way was calculated."]}}]}}, "inhibitor_on_the_clean_surfaces": {"W(110)": {"cell": "1.13 nm², 64 atoms before the gas, 3×3 k-points and 540 eV", "whole_molecule": {"held_by": "1 bond between its O and the face's W", "shortest_distances_Å": {"its O to the face's W": 2.05}, "its_most_stretched_bond": "O–H, by 4%", "bader_charge_of_the_bound_molecule_e": -0.1, "binding_energy_eV": {"r²SCAN+rVV10": -2.02, "rev-vdW-DF2": -1.74, "optB88-vdW": -1.84, "spread": "0.28 eV (14%)"}, "vibrations": "calculated", "desorption": {"log10_prefactor_per_second_at_250_C": 19.5, "log10_rate_constant_per_second": {"r²SCAN+rVV10": [-4.1, 0.4, 3.4], "rev-vdW-DF2": [-0.9, 3.0, 5.6], "optB88-vdW": [-2.0, 2.1, 4.9], "spread": [3.2, 2.6, 2.2]}}}, "fastest_reaction_by_r²SCAN+rVV10_at_250_C": {"equation": "BuPO₃H₂ → O₂P(OH)Bu* + H*, by O–H scission", "doubts": ["Some of these results are doubtful; see the notes after them."], "sort": "scission of its O–H bond", "lengths_at_its_top_Å": {"O–H, parting": 1.14}, "bader_charge_of_the_gas's_atoms_at_its_end_e": -1.26, "vibrations": "calculated", "notes_on_the_results": {"doubts": ["Its reaction energy is that of a lower form of the product, to which no way was calculated."]}}, "other_reactions": [{"equation": "BuPO₃H₂ → C₄H₁₀O₃P* + H*, by C–H scission", "doubts": ["Some of these results are doubtful; see the notes after them."], "notes_on_the_results": {"doubts": ["Its reaction energy is that of a lower form of the product, to which no way was calculated."]}}]}, "Ta₂O₅": {"cell": "1.27 nm², 102 atoms before the gas, 1×1 k-points and 540 eV", "whole_molecule": {"held_by": "1 bond between its O and the face's Ta and 2 hydrogen bonds between its H and the face's O", "shortest_distances_Å": {"its O to the face's Ta": 2.13, "its H to the face's O": 1.54}, "its_most_stretched_bond": "O–H, by 6%", "bader_charge_of_the_bound_molecule_e": 0.04, "binding_energy_eV": {"r²SCAN+rVV10": -2.28, "rev-vdW-DF2": -2.03, "optB88-vdW": -2.25, "HSE06-D3(BJ)": -2.28, "ωB97M-V": -2.26, "spread": "0.25 eV (11%)"}, "vibrations": "calculated", "desorption": {"log10_prefactor_per_second_at_250_C": 21.0, "log10_rate_constant_per_second": {"r²SCAN+rVV10": [-5.4, -0.3, 3.1], "rev-vdW-DF2": [-2.4, 2.1, 5.1], "optB88-vdW": [-5.0, 0.0, 3.3], "HSE06-D3(BJ)": [-5.3, -0.3, 3.1], "ωB97M-V": [-5.1, -0.1, 3.3], "spread": [3.0, 2.4, 2.0]}}}, "fastest_reaction_by_r²SCAN+rVV10_at_250_C": {"equation": "BuPO₃H₂ → PC₄H₁₀O₃* + H*", "doubts": ["Some of these results are doubtful; see the notes after them."], "sort": "a reaction in which its O–H bond parts", "bader_charge_of_the_gas's_atoms_at_its_end_e": -0.02, "vibrations": "calculated", "notes_on_the_results": {"doubts": ["No barrier was found on the path to its product, so its rate is an upper limit.", "Its path starts from a shallow minimum 0.23 eV above the bound molecule in r²SCAN+rVV10, so a molecule that has settled needs at least that much.", "Its reaction energy is that of a lower form of the product, to which no way was calculated."]}}, "other_reactions": [{"equation": "BuPO₃H₂ → O₂P(OH)Bu* + H*, by O–H scission", "notes_on_the_results": {"doubts": ["At 250 °C its product mostly falls back."]}}, {"equation": "OH* + BuPO₃H₂ → O₂P(OH)Bu* + H₂O", "doubts": ["Some of these results are doubtful; see the notes after them."], "notes_on_the_results": {"doubts": ["Another proposed path, which might be lower, came to nothing in DFT.", "One of its bonds parts where no saddle was located, so its saddle is that of another stage."]}}]}}, "inhibitor_layers": {"W(110)": {"form": "a layer of PC₄H₁₀O₃ from BuPO₃H₂, held by O–W bonds (BuPO₃H₂ → PC₄H₁₀O₃* + ½ H₂)", "doubts": ["Some of these results are doubtful; see the notes after them."], "molecules_in_the_cell": 8, "molecules_per_nm2": 5.4, "height_Å": 8.8, "bonds_to_the_face": {"O–W": {"for_each_molecule": 2.2, "mean_Å": 2.17}}, "share_of_the_face_hidden_from_above": 1.0, "widest_opening_from_above_Å": 0.1, "widest_opening_with_one_missing_Å": 0.1, "energy_of_adding_the_first_eV": {"r²SCAN+rVV10": -2.98, "rev-vdW-DF2": -2.68, "optB88-vdW": -2.82, "spread": "0.30 eV (10%)"}, "loss_by_heat": {"equation": "PC₄H₁₁O₃* → PC₄H₁₀O₂* + HO*", "doubts": ["An acid's layer on a metal may also decompose by C–H scission, which wasn't searched, and so may go far sooner than this.", "Some of these results are doubtful; see the notes after them."], "vibrations": "estimated", "log10_rate_of_crossing_its_top_per_molecule_per_second": {"rev-vdW-DF2": [6.7, 8.0, 8.9], "optB88-vdW": [5.6, 7.1, 8.1]}, "notes_on_the_results": {"doubts": ["By r²SCAN+rVV10 at 250 °C its product mostly falls back, so its rate of crossing is an upper limit on its decomposing by this path.", "Its top has no imaginary vibration among the atoms that were moved, so it's very flat, or needs more of the face to move.", "In PC₄H₁₁O₃* → PC₄H₁₀O₂* + HO* nothing was followed to the gas. Its products lie where the path ended, which may be far above their lowest places. So the molecule may decompose nearly as fast as it crosses that top."]}}, "loss_by_H₂O": {"equation": "C₄H₁₀O₃P* + H₂O → BuPO₃H₂ + OH*", "doubts": ["Some of these results are doubtful; see the notes after them."], "note": "In r²SCAN+rVV10 its top is crossed far faster than this, and the rate is set by the escape of what leaves.", "reaction_energy_with_the_by_product_in_the_gas_eV": {"r²SCAN+rVV10": 2.02, "rev-vdW-DF2": 1.66, "optB88-vdW": 1.89, "spread": "0.36 eV (18%)"}, "vibrations": "calculated", "log10_rate_per_molecule_per_second": {"r²SCAN+rVV10": [-13.1, -8.5, -5.4], "rev-vdW-DF2": [-8.8, -5.9, -4.6], "optB88-vdW": [-11.6, -7.3, -4.7], "spread": [4.3, 2.6, 0.8]}, "notes_on_the_results": {"doubts": ["Bonds other than its own changed too, and the energies include that.", "The layer is crowded, in that its weakest molecule gains 0.5 eV less than a lone one in r²SCAN+rVV10. Any one molecule's loss can relieve that, so a fast loss may only thin the layer.", "At the end of the path of C₄H₁₀O₃P* + H₂O → BuPO₃H₂ + OH*, what should leave has given a proton back to the co-reactant. So that state isn't the equation's products, and no energy is given for those on the surface."]}}, "notes_on_the_results": {"doubts": ["The program warned of the cell with 8 molecules (density in vacuum).", "The program warned of the cell with 9 molecules (density in vacuum)."]}}, "Ta₂O₅": {"form": "a layer of PC₄H₁₀O₃ from BuPO₃H₂, held by O–Ta bonds, in place of some of the face's OH (BuPO₃H₂ + OH* → PC₄H₁₀O₃* + H₂O)", "doubts": ["Some of these results are doubtful; see the notes after them."], "molecules_in_the_cell": 6, "molecules_per_nm2": 4.7, "height_Å": 6.4, "bonds_to_the_face": {"O–Ta": {"for_each_molecule": 1.7, "mean_Å": 2.09}}, "hydrogen_bonds": {"its O–H to the face's O": {"for_each_molecule": 0.2, "mean_Å": 2.28}}, "share_of_the_face_hidden_from_above": 0.98, "widest_opening_from_above_Å": 0.8, "widest_opening_with_one_missing_Å": 1.3, "energy_of_adding_the_first_eV": {"r²SCAN+rVV10": -1.52, "rev-vdW-DF2": -1.37, "optB88-vdW": -1.64, "HSE06-D3(BJ)": -1.72, "ωB97M-V": -1.68, "spread": "0.35 eV (23%)"}, "loss_by_H₂O": {"equation": "C₄H₁₀O₃P* + H₂O → BuPO₃H₂ + OH*", "doubts": ["Some of these results are doubtful; see the notes after them."], "reaction_energy_with_the_by_product_in_the_gas_eV": {"r²SCAN+rVV10": 1.46, "rev-vdW-DF2": 1.19, "optB88-vdW": 1.47, "HSE06-D3(BJ)": 1.58, "ωB97M-V": 1.64, "spread": "0.45 eV (31%)"}, "vibrations": "calculated", "log10_rate_per_molecule_per_second": {"r²SCAN+rVV10": [-6.9, -3.6, -1.3], "rev-vdW-DF2": [-3.7, -1.0, 0.9], "optB88-vdW": [-7.1, -3.7, -1.4], "HSE06-D3(BJ)": [-8.3, -4.7, -2.3], "ωB97M-V": [-9.1, -5.4, -2.8], "spread": [5.4, 4.4, 3.7]}, "notes_on_the_results": {"doubts": ["No barrier was found on the path to its product.", "Its path starts from a shallow minimum 0.39 eV above the bound molecule in r²SCAN+rVV10, so a molecule that has settled needs at least that much.", "The layer is crowded, in that its weakest molecule gains 0.7 eV less than a lone one in r²SCAN+rVV10. Any one molecule's loss can relieve that, so a fast loss may only thin the layer."]}}, "notes_on_the_results": {"doubts": ["Its first molecule's energy is -1.52 eV in r²SCAN+rVV10, where the separate calculation of its reactions on the clean face gave -0.89, at another site or in another pose or cell."]}}}, "precursor_on_a_full_layer": {"W(110)": {"note": "These take the layer as given, though r²SCAN+rVV10 doesn't show it to stay at 150 or 250 or 350 °C.", "cell": "1.48 nm², with 228 atoms in the slab and its layer, 2×2 k-points and a cutoff of 540 eV", "whole_molecule": {"held_by": "no bond or hydrogen bond, going by distances", "shortest_distances_Å": {"its Hf to an inhibitor's H": 3.14}, "height_of_its_Hf_above_the_undisturbed_layer's_highest_heavy_atom_Å": 3.0, "bader_charge_of_the_bound_molecule_e": 0.02, "binding_energy_eV": {"r²SCAN+rVV10": -0.69, "rev-vdW-DF2": -0.64, "optB88-vdW": -0.97, "spread": "0.33 eV (48%)"}, "vibrations": "estimated", "desorption": {"log10_rate_constant_per_second": {"r²SCAN+rVV10": [12.2, "at once", "at once"], "rev-vdW-DF2": [12.8, "at once", "at once"], "optB88-vdW": [8.8, 10.8, 12.1], "spread": [4.0, null, null]}}}}, "Ta₂O₅": {"cell": "1.27 nm², with 198 atoms in the slab and its layer, 1×1 k-points and a cutoff of 540 eV", "not_searched": ["The layer leaves no site for exchange of its NMe₂ with the face's O–H.", "The layer leaves no site for a reaction in which the face's O–H bond parts.", "The clean face's reaction Hf(NMe₂)₄ → Hf(NMe₂)₃* + NMe₂* wasn't searched here."], "whole_molecule": {"held_by": "no bond or hydrogen bond, going by distances", "shortest_distances_Å": {"its Hf to an inhibitor's H": 3.17}, "height_of_its_Hf_above_the_undisturbed_layer's_highest_heavy_atom_Å": 2.0, "bader_charge_of_the_bound_molecule_e": 0.03, "binding_energy_eV": {"r²SCAN+rVV10": -0.72, "rev-vdW-DF2": -0.63, "optB88-vdW": -0.98, "HSE06-D3(BJ)": -0.72, "ωB97M-V": -0.83, "spread": "0.35 eV (49%)"}, "vibrations": "estimated", "desorption": {"log10_rate_constant_per_second": {"r²SCAN+rVV10": [11.8, "at once", "at once"], "rev-vdW-DF2": [12.9, "at once", "at once"], "optB88-vdW": [8.7, 10.7, 12.0], "HSE06-D3(BJ)": [11.8, "at once", "at once"], "ωB97M-V": [10.5, 12.2, "at once"], "spread": [4.2, null, null]}}}}}, "precursor_on_a_layer_with_one_molecule_missing": {"Ta₂O₅": {"cell": "1.27 nm², with 182 atoms in the slab and its layer, 1×1 k-points and a cutoff of 540 eV", "not_searched": ["The layer leaves no site for a reaction in which the face's O–H bond parts.", "The clean face's reaction Hf(NMe₂)₄ → Hf(NMe₂)₃* + NMe₂* wasn't searched here."], "whole_molecule": {"held_by": "hydrogen bonding of its N to an inhibitor's H", "shortest_distances_Å": {"its N to an inhibitor's H": 1.65}, "height_of_its_Hf_above_the_undisturbed_layer's_highest_heavy_atom_Å": 0.1, "bader_charge_of_the_bound_molecule_e": 0.11, "binding_energy_eV": {"r²SCAN+rVV10": -0.9, "rev-vdW-DF2": -0.72, "optB88-vdW": -1.2, "HSE06-D3(BJ)": -0.88, "spread": "0.48 eV (53%)"}, "vibrations": "estimated", "desorption": {"log10_prefactor_per_second_at_250_C": 19.1, "log10_rate_constant_per_second": {"r²SCAN+rVV10": [9.7, 11.5, 12.7], "rev-vdW-DF2": [11.8, "at once", "at once"], "optB88-vdW": [6.2, 8.7, 10.3], "HSE06-D3(BJ)": [9.9, 11.7, 12.8], "spread": [5.6, null, null]}}}, "fastest_reaction_by_r²SCAN+rVV10_at_250_C": {"equation": "[C₄H₉O₃P]H* + Hf(NMe₂)₄ → [C₄H₉O₃P]Hf(NMe₂)₃* + HNMe₂, where the inhibitor's group is in square brackets", "sort": "an attack at the inhibitor's own O–H", "lengths_at_its_top_Å": {"O–H, parting": 1.11, "H–N, forming": 1.44, "Hf–O, forming": 3.53}, "vibrations": "calculated and estimated", "log10_prefactor_per_second_at_250_C": 10.7, "notes_on_the_results": {"doubts": ["The search met a form of the layer that lies 0.26 eV below the one that it was given, and its energies count from that."]}}, "notes_on_the_results": {"doubts": ["The search met a form of the layer that lies 0.26 eV below the one that it was given, and its energies count from that."]}}}, "comparison": {"about": "These are calculated steps on ideal slabs, and no forecast of whether or where a film grows, even where the methods agree. A rule that we built on such steps called 22 of 50 published cases of selective deposition rightly (44%), where always saying “no selectivity” gets 25. What follows comes from the same states as the rates above. The precursor's uptake is how often an empty site gains it for at least a second. Where the bound molecule stays that long, every collision is assumed to count, less any that a calculated saddle before that state turns back. Otherwise it's the collisions times the chance of its likeliest reaction that leaves its central atom there. It has a range where a product can fall back or carry that atom off, or where the whole molecule, if it ignored its neighbours, would fill most sites but leaves within a second, as the further step that uses that state up takes a second or no time. Where r²SCAN+rVV10 has a by-product leave within that second, its calculated exit is the further step, and gives no range. By our own criterion the inhibitor stays where a lone molecule takes the layer's form within 100 s at 100 Pa, and then can't return to the gas within a second. A form that loses an H to a metal, or an acidic one to a bare metallic nitride's N or a metal's adsorbed O (whose hop to the metal is assumed), stays instead unless it's over 0.2 eV uphill in free energy, with that H adsorbed or gone as H₂ at 0.1 Pa, and always where we lack the H's energy. The layer is then taken to be complete, unless heat removes one of its molecules, or takes one over the top of a scission on a metal (other than a β hydrogen's), within a second, which may only thin it, and the precursor then has no rate. Nor has it where a form that wouldn't last crosses such a top, or loses one of two fragments other than H, sooner than it returns to the gas. Otherwise, where no form stays the surface is taken to be clean, though a few molecules may still break there, and where only another form does, whose layer wasn't calculated, the precursor has no rate. A layer is full by our own cut-off on what a further molecule gains, and a missing molecule's site is as it was before the inhibitor came. Further bonds, cross-links and reactions of a molecule's leftover ligands are left out, and only a few sorts of loss were searched. A form that has given off a by-product is assumed not to return, though on a hydroxylated oxide it might, by taking a neighbouring OH's proton.", "the_inhibitor's_fate": {"W(110)": {"note": "These leave out a possible way of decomposing, which wasn't searched.", "r²SCAN+rVV10": ["thins or decomposes", "thins or decomposes", "thins or decomposes"], "rev-vdW-DF2": ["thins or decomposes", "thins or decomposes", "thins or decomposes"], "optB88-vdW": ["thins or decomposes", "thins or decomposes", "thins or decomposes"]}, "Ta₂O₅": {"note": "These leave out its decomposition, which has no calculated rate.", "r²SCAN+rVV10": ["stays", "stays", "stays"], "rev-vdW-DF2": ["stays", "stays", "stays"], "optB88-vdW": ["stays", "stays", "stays"], "HSE06-D3(BJ)": ["stays", "stays", "stays"], "ωB97M-V": ["stays", "stays", "stays"]}}, "log10_of_the_precursor's_uptake_on_W(110)_over_that_on_Ta₂O₅": {"without the inhibitor": {"r²SCAN+rVV10": [0.0, 0.0, 0.0], "rev-vdW-DF2": [0.0, 0.0, 0.0], "optB88-vdW": [0.0, 0.0, 0.0], "spread": [0.0, 0.0, 0.0]}}, "at_250_C": {"without the inhibitor": "By r²SCAN+rVV10, on W(110) the precursor binds by 4.0 eV and stays, and is assumed to be taken up at every collision, which is an upper limit, as any barrier on its way in is left out. On Ta₂O₅ the precursor is taken up by reacting (O–H* + Hf(NMe₂)₄ → O–Hf(NMe₂)₃* + HNMe₂), at about 10^4 s⁻¹. On Ta₂O₅ DFT didn't search for a barrier on the way to that path's start, so the rate may be too high. Its calculated uptake is within tenfold on the two by all 3 methods. It's over 1 s⁻¹ on both by all 3 methods."}}, "run_times": {"about": "Measured hours of all the calculations that this pair draws on, most of which other records share. A card is a GPU.", "programs": ["dft", "dft", "PET-MAD-S 1.6.0", "dft-python", "simple-dftd3 1.7"], "r²SCAN+rVV10": {"core_hours": 2114.78}, "rev-vdW-DF2": {"core_hours": 231.25}, "optB88-vdW": {"core_hours": 254.25}, "HSE06-D3(BJ)": {"core_hours": 114.62, "card_hours": 0.14}, "ωB97M-V": {"core_hours": 319.62, "card_hours": 0.34}, "searches, and other runs": {"core_hours": 1135.85, "card_hours": 0.34}}}